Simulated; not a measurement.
{"formula": "Au7GaBi2", "space_group": "P-4m2", "property": "Mössbauer parameters", "of": {"nucleus": "197Au"}, "method": {"name": "r²SCAN", "program": "dft", "known_error": "Those of linear gold(I) were 11 to 38% too small, and those of square-planar gold(III) up to 1.9 mm/s off, most of all where the measured one is near zero."}, "notes": ["Spin–orbit coupling is left out, which can move the gradients at and beside Au and Bi. In our tests it moved some heavy elements' by next to nothing, and Bi's in Bi₂Se₃ by over half."], "structure": {"cell": {"a": 3.892, "c": 13.744}, "sites": [["Au", "1a", 0, 0, 0], ["Au", "1b", 0.5, 0.5, 0], ["Au", "1c", 0.5, 0.5, 0.5], ["Au", "2g", 0, 0.5, 0.1519], ["Au", "2g", 0, 0.5, 0.3542], ["Ga", "1d", 0, 0, 0.5], ["Bi", "2g", 0, 0.5, 0.7489]], "relaxed_in": "r²SCAN", "starting_structure": "a calculated one from the Alexandria database"}, "values": {"sites": {"Au1": {"isomer_shift_mm_per_s": null, "quadrupole_splitting_mm_per_s": 1.42, "Vzz_1e21_V_per_m2": 13.4, "asymmetry": 0, "Vzz_axis": "along c"}, "Au2": {"isomer_shift_mm_per_s": null, "quadrupole_splitting_mm_per_s": 1.44, "Vzz_1e21_V_per_m2": 13.6, "asymmetry": 0, "Vzz_axis": "along c"}, "Au3": {"isomer_shift_mm_per_s": null, "quadrupole_splitting_mm_per_s": -0.74, "Vzz_1e21_V_per_m2": -6.97, "asymmetry": 0, "Vzz_axis": "along c"}, "Au4": {"isomer_shift_mm_per_s": null, "quadrupole_splitting_mm_per_s": -2.2, "Vzz_1e21_V_per_m2": -20.7, "asymmetry": 0.02, "Vzz_axis": "along c (towards a neighbouring Au)"}, "Au5": {"isomer_shift_mm_per_s": null, "quadrupole_splitting_mm_per_s": -1.87, "Vzz_1e21_V_per_m2": -16.6, "asymmetry": 0.61, "Vzz_axis": "along c (towards a neighbouring Au)"}}}, "ground_state": {"method": "r²SCAN", "program": "dft", "energy_above_hull_meV_per_atom": 80, "magnetic_order": "none"}, "notes_on_the_results": {"notes": ["The parameters are for atoms at rest. Velocities are for the γ ray of 77.3 keV. The splitting has the sign of eQVzz, for the ground level's tabulated quadrupole moment Q of +547 mb (Stone, IAEA, INDC(NDS)-0833, 2021). A site's number counts its element's sites in the structure's order.", "At Au1 the isomer shift comes out as +0.73 mm/s.", "At Au2 the isomer shift comes out as +0.76 mm/s.", "At Au3 the isomer shift comes out as +1.64 mm/s.", "At Au4 the isomer shift comes out as +1.52 mm/s.", "At Au5 the isomer shift comes out as +2.06 mm/s.", "By Löwdin's projections in the DFT code, Au2's d orbitals hold 9.76 electrons, and dxy + dx²−y² − (dxz + dyz)/2 − dz² is −0.02, with z along the axis of Vzz; Au4's d orbitals hold 9.72 electrons, and dxy + dx²−y² − (dxz + dyz)/2 − dz² is +0.02, with z along the axis of Vzz; Au5's d orbitals hold 9.66 electrons, and dxy + dx²−y² − (dxz + dyz)/2 − dz² is +0.03, with z along the axis of Vzz. These counts move charge from anions to cations, so they compare only between sites with like neighbours, and to about 0.03 electron. A positive imbalance makes Vzz more positive, but uneven p orbitals, which aren't counted, often outweigh it.", "The isomer shift is against a source in Pt, from the density at the nucleus by a straight line that is fitted to the measured shifts of 12 sites. It misses those by nearly a fifth of their range, so the shift isn't given as a value."]}, "run_times": {"this_property": ["r²SCAN single point with electric field gradients (10 atoms, 1,800 k-points): 3.1 min on 4 vCPUs (Intel Xeon).", "r²SCAN single point with electric field gradients on a coarser k-mesh as a check (10 atoms, 864 k-points): 30 s on 4 vCPUs (Intel Xeon).", "r²SCAN single point (10 atoms, 486 k-points): 97 s on 4 vCPUs (Intel Xeon).", "Together these used 21 vCPU-minutes."]}}